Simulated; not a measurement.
{"formula": "NaBi3O2(PO4)2", "space_group": "P1", "property": "relaxed structure and formation energy", "method": {"name": "r²SCAN", "program": "dft", "known_error": "On oxides and halides in our tests, it missed measured formation enthalpies by 0.07 eV per atom and volumes by 1% on average. Its competing phases and elements may have used any of our builds. Put on one zero, their energies agreed within 0.13 meV per atom in nine of ten, but about one magnetic run in fifty ended in another state."}, "notes": ["A learned potential took the relaxation's first steps, and DFT finished it. No distortion of lower symmetry was looked for, except any that an order of spins or orbitals brings, so the crystal may be unstable against one.", "The values with spin–orbit coupling rest on a further run, with no atom moved. All the others leave it out. In our tests on four compounds of Pb, formation energies lay 0.12 eV per atom below measured enthalpies on average without the coupling, and 0.03 below with it.", "The hull is built from a list of measured and predicted phases of these elements, in the same method. Most of those were relaxed by a learned potential and then loosely by DFT, which in a few left the potential's cell as it was.", "Without spin–orbit coupling, which lowers free atoms of Tl, Pb, Bi and Po, the cohesive energy is too high.", "A label such as Bi1 counts that element's sites, in the structure's order.", "The formation energy is relative to bcc Na, rhombohedral Bi, black P (measured enthalpies usually start from red P or else from white P, which lies higher) and O₂ molecules.", "Our list of phases has no other structure of this formula, so none was compared.", "With spin–orbit coupling a gap in r²SCAN is usually too narrow, so it needn't be nearer the real one than the gap without."], "structure": {"cell": {"a": 5.614, "b": 6.704, "c": 6.942, "alpha": 107.2, "beta": 109.1, "gamma": 99.65}, "sites": [["Na", "1a", 0, 0, 0], ["Bi", "1a", 0.2211, 0.5581, 0.1049], ["Bi", "1a", 0.4517, 0.169, 0.7579], ["Bi", "1a", 0.7856, 0.3788, 0.3477], ["P", "1a", 0.4348, 0.6313, 0.6914], ["P", "1a", 0.8289, 0.9445, 0.4355], ["O", "1a", 0.0101, 0.9706, 0.6672], ["O", "1a", 0.2551, 0.4897, 0.7622], ["O", "1a", 0.254, 0.6014, 0.4545], ["O", "1a", 0.38, 0.2877, 0.0816], ["O", "1a", 0.5253, 0.8731, 0.8441], ["O", "1a", 0.5995, 0.0434, 0.4365], ["O", "1a", 0.6682, 0.5423, 0.6961], ["O", "1a", 0.7056, 0.6961, 0.2893], ["O", "1a", 0.8582, 0.3187, 0.0417], ["O", "1a", 0.9897, 0.0622, 0.3383]], "relaxed_in": "r²SCAN", "before_relaxation": {"source": "a guess, made by putting other elements into another crystal's structure, and relaxing or resizing it with learned potentials", "space_group": "P1", "cell": {"a": 5.638, "b": 6.694, "c": 6.945, "alpha": 107.12, "beta": 109, "gamma": 99.72}, "sites": [["Na", "1a", 0, 0, 0], ["Bi", "1a", 0.2278, 0.5598, 0.1108], ["Bi", "1a", 0.458, 0.1716, 0.7623], ["Bi", "1a", 0.7912, 0.3791, 0.352], ["P", "1a", 0.4389, 0.6314, 0.6972], ["P", "1a", 0.8326, 0.9455, 0.4377], ["O", "1a", 0.0143, 0.9699, 0.6678], ["O", "1a", 0.2586, 0.4918, 0.7693], ["O", "1a", 0.2602, 0.5989, 0.4594], ["O", "1a", 0.3845, 0.2886, 0.085], ["O", "1a", 0.5302, 0.8741, 0.848], ["O", "1a", 0.604, 0.0439, 0.441], ["O", "1a", 0.6706, 0.5408, 0.704], ["O", "1a", 0.7107, 0.6977, 0.2889], ["O", "1a", 0.8623, 0.3196, 0.0464], ["O", "1a", 0.9899, 0.0665, 0.34]]}}, "values": {"formation_energy_eV_per_atom": -1.987, "energy_above_hull_meV_per_atom": 0, "cohesive_energy_eV_per_atom": 4.68, "band_gap_eV": 3.87, "gap_is_direct": false, "least_direct_gap_eV": 3.92, "density_g_per_cm3": 6.42, "volume_Å3_per_atom": 14.09, "magnetic_order": "none", "formation_energy_with_spin_orbit_eV_per_atom": -1.893, "band_gap_with_spin_orbit_eV": 3.28, "least_direct_gap_with_spin_orbit_eV": 3.33, "dimensions_of_bonding": 3, "is_polar": true, "nearest_neighbours_Å": {"P–O": 1.52, "Bi–O": 2.14, "Na–O": 2.28}, "neighbours": {"Na": "6 O (5 at 2.28 to 2.41 and 1 at 3.00 Å) [2 more O at 3.60 to 3.62 Å]", "Bi1": "5 O at 2.14 to 2.46 Å", "Bi2 and Bi3": "8 O at 2.23 to 2.99 Å [more O from 3.53 Å]", "P1 and P2": "4 O at 1.52 to 1.56 Å", "O1 and O5": "1 P at 1.53 to 1.54 Å, 1 Na at 2.28 to 2.41 Å and 1 Bi at 2.30 to 2.39 Å", "O2": "1 P at 1.56 Å and 3 Bi (1 at 2.36, 1 at 2.57 and 1 at 2.98 Å)", "O3 and O8": "1 P at 1.56 Å and 2 Bi at 2.30 to 2.54 Å", "O4 and O9": "3 Bi at 2.14 to 2.34 Å and 1 Na at 2.37 to 2.40 Å", "O6": "1 P at 1.54 Å and 2 Bi at 2.59 and 2.64 Å", "O7": "1 P at 1.52 Å, 2 Bi at 2.68 and 2.81 Å and 1 Na at 3.00 Å", "O10": "1 P at 1.54 Å, 1 Na at 2.28 Å and 2 Bi at 2.57 and 2.99 Å"}, "shortest_distances_of_other_pairs_Å": {"Bi–P": 3.18, "Na–P": 3.25, "Na–Bi": 3.51, "Bi–Bi": 3.6}, "lowest_mixture_of_other_formulas": [{"formula": "Bi3O3(PO4)", "space_group": "C2/m", "share_of_atoms": 0.458, "formation_energy_eV_per_atom": -1.736, "structure_is_by_analogy": true}, {"formula": "Na3Bi(PO4)2", "space_group": "P2_1/c", "share_of_atoms": 0.292, "formation_energy_eV_per_atom": -2.289, "structure_is_from": "the Materials Project"}, {"formula": "BiPO4", "space_group": "P2_1/c", "share_of_atoms": 0.25, "formation_energy_eV_per_atom": -2.089, "structure_is_from": "the Materials Project"}], "energy_above_that_mixture_meV_per_atom": -1}, "notes_on_the_results": {"notes": ["Through its 6 O, Na shares edges with 4 Bi and 1 P, and corners with 4 Bi and 2 P. Through its 5 O, Bi1 shares edges with 1 Na and 3 Bi, and corners with 2 Bi (Bi–O–Bi 122 to 134°) and 3 P. Through its 8 O, Bi2 shares edges with 2 Na, 4 Bi and 2 P, and corners with 2 Na, 1 Bi and 2 P. Through its 8 O, Bi3 shares edges with 1 Na, 5 Bi and 2 P, and corners with 2 Na, 1 Bi and 2 P. Through its 4 O, P1 shares edges with 1 Na and 2 Bi, and corners with 4 Bi. Through its 4 O, P2 shares edges with 2 Bi, and corners with 2 Na and 3 Bi.", "The relaxed crystal is itself among the listed phases, one built by analogy with a form of LiBi₃P₂O₁₀.", "No moments survive from a start with parallel spins.", "The band gap is indirect, from a point near k = (0.26, 0.38, −0.43) to the zone-boundary point k = (0, 0.5, −0.5). The least direct gap lies at the zone-boundary point k = (0, 0.5, −0.5). Here k is in the reciprocal axes of the conventional cell.", "Without spin–orbit coupling, a wide gap in r²SCAN of an oxide of Bi is typically within about 10% of the measured edge of absorption."]}, "run_times": {"relaxation_and_ground_state": ["The learned potential PET-MAD, first guess at the structure, which DFT may not use (16 atoms): 13 s on 4 vCPUs (AMD EPYC).", "r²SCAN single point, 2 runs (16 atoms): 8 s (48 k-points, spin-polarised) and 23 s (180 k-points) on 16 vCPUs (Intel Xeon).", "r²SCAN single point (16 atoms, 36 k-points): 22 s on 4 vCPUs (Intel Xeon).", "r²SCAN relaxation (16 atoms, 48 k-points, 9 steps): 20 s on 16 vCPUs (Intel Xeon).", "r²SCAN single point with band energies (16 atoms, 48 k-points, bands at 156 k-points): 36 s on 16 vCPUs (Intel Xeon).", "r²SCAN single point with band energies (16 atoms, 48 k-points, bands at 22 k-points): 36 s on 4 vCPUs (Intel Xeon).", "r²SCAN+SOC single point with band energies, 2 runs (16 atoms, 36 k-points): 18 s (with a search for the band edges over many further k-points) and 26 s (bands at 14 k-points) on 16 vCPUs (Intel Xeon).", "Together these used 40 vCPU-minutes."]}}